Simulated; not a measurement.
{"formula": "Sr2GeSe4", "space_group": "Ama2", "property": "Pockels effect", "method": {"name": "r²SCAN perturbation theory for χ⁽²⁾, the Raman tensors and the Born charges, and r²SCAN+rVV10 finite displacements for the vibrations at Γ, in a clamped cell at 0 K and at low optical frequency", "program": "The DFT code, with our own scripts for combining those by Veithen, Gonze and Ghosez's formula", "known_error": "In our tests on ten bulk crystals with gaps over 1.5 eV in r²SCAN, a main entry was typically 16% from the measured one and 0.6 to 1.3 times it, but three or four times off against films of AlN and GaN, and other entries were rougher."}, "notes": ["r is in Voigt's notation, with x, y and z along a, b and c. Symmetry gives the entries that aren't listed, and all change sign in the inverted crystal.", "Each largest value is over all polarisations of the light and directions of the field. The field's sense, which isn't given, is the one that makes r positive, and its parts' signs follow that.", "A field E changes the refractive index n by −n³rE/2.", "The remaining notes are on the crystal's structure and ground state.", "The gap in r²SCAN+rVV10 is typically 20 to 30% too narrow, by our tests."], "structure": {"cell": {"a": 10.277, "b": 10.537, "c": 7.426}, "sites": [["Sr", "4a", 0, 0, 0], ["Sr", "4b", 0.25, 0.1921, 0.4456], ["Ge", "4b", 0.25, 0.2749, 0.9635], ["Se", "4b", 0.25, 0.0763, 0.8119], ["Se", "4b", 0.25, 0.4312, 0.7342], ["Se", "8c", 0.0605, 0.2828, 0.1435]], "relaxed_in": "r²SCAN+rVV10", "starting_structure": "a measured one from the Crystallography Open Database"}, "values": {"largest_r_pm_per_V": 4.58, "largest_n3r_pm_per_V": 59.3, "largest_n3r_over_the_permittivity_along_the_field_pm_per_V": 5.41, "of_the_largest_r": {"light_polarised": "at θ = 49° from z and φ = 90° from x", "field": "at θ = 49° from z and φ = 90° from x", "electrons_part_pm_per_V": 4.12, "ions_part_pm_per_V": 0.46, "clamped_permittivity_along_the_field": 11.0, "vibrations_that_give_most": [{"frequency_cm-1": 70, "part_pm_per_V": -0.98, "kinetic_energy": "47% on Sr and 46% on Se"}, {"frequency_cm-1": 121, "part_pm_per_V": 0.83, "kinetic_energy": "61% on Se, 21% on Sr and 18% on Ge"}, {"frequency_cm-1": 184, "part_pm_per_V": 0.64, "kinetic_energy": "66% on Se and 31% on Sr"}]}, "r_pm_per_V": {"r42": 3.51, "r23": 3.51, "r51": -2.85, "r13": -2.83, "r33": 2.31}, "electrons_parts_pm_per_V": {"r42": 3.31, "r23": 3.54, "r51": -2.7, "r13": -2.8, "r33": 1.15}, "ions_parts_pm_per_V": {"r42": 0.2, "r23": -0.03, "r51": -0.15, "r13": -0.03, "r33": 1.15}, "refractive_indices_for_light_polarised": {"along a": 2.349, "along b": 2.313, "along c": 2.393}}, "ground_state": {"method": "r²SCAN+rVV10", "program": "dft", "energy_above_hull_meV_per_atom": 0, "magnetic_order": "none"}, "notes_on_the_results": {"notes": ["The electrons' response keeps r²SCAN's own gap, which is about 2.1 eV on its k-mesh, though a mesh can miss the band edges. The cell is clamped, as above its acoustic resonances, so the part that a piezoelectric strain adds is left out.", "The product n³r is largest for about the same light and field as r.", "The ratio of n³r to the clamped permittivity along the field is largest for about the same light and field as r."]}, "run_times": {"this_property": ["r²SCAN DFPT Raman tensors and χ⁽²⁾ with their ground state (14 atoms, 48 k-points, further k-points of its own for the field's response): 3.6 min on 16 vCPUs (AMD EPYC).", "r²SCAN+rVV10 finite-difference Γ-point phonons with their ground state (14 atoms, 48 k-points): 3.0 min on 16 vCPUs (AMD EPYC).", "r²SCAN DFPT permittivity and Born charges with their ground state (14 atoms, 48 k-points, further k-points of its own for the field's response): 40 s on 16 vCPUs (AMD EPYC).", "Together these used 2.0 vCPU-hours."]}}